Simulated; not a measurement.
{"material": "amorphous Si₃N₄", "defect": "Ni in place of Si", "method": "These results are calculated by density functional theory, in the hybrid HSE06 unless a key names another functional. The film is modelled by 6 periodic cells, with no surface, which were chosen from 32 for a low energy, a wide gap and few dangling bonds. First learned NEP potentials quenched them from the melt at about 20 K/ps and a chosen density, with springs against gas molecules, and the learned PET-MAD-S 1.6 annealed those. r²SCAN then aged each by keeping whichever of over 100 local disturbances lowered it, and r²SCAN+rVV10 relaxed it to zero stress. Plain r²SCAN then relaxed its atoms once more. Each site is a random Si atom of a cell. The film only relaxes about the defect, and isn't melted or annealed with it, so an impurity that was there during growth may be bonded otherwise. Our plane-wave PAW DFT code relaxed each charge at fixed volume and spin, first in r²SCAN (500 eV) from distorted starts and from the neighbouring charges' structures, and then in HSE06 (450 eV) from the best of those, at Γ. Spin–orbit coupling and zero-point motion are left out. Charged cells have Kumagai and Oba's correction, and vertical levels that of Gake et al., both in our own code, with the film's dielectric constants from perturbation theory in r²SCAN, at Γ in one to three of its cells.", "known_error": "In our tests, mostly on vacancies, H and main-group guests in oxides and nitrides, a site's thermodynamic level in HSE06 moved by 0.05 eV in VASP at the same structures (root mean square), by 0.2 in a cell four times as large, and by 0.2 with 60% more starts, which moved a mean of six sites by 0.1. Most hardly moved, and a few by 1 eV or more. Those starts moved HSE06's vertical levels by 0.4 eV, and formation energies in both HSE06 and r²SCAN by 0.2, apart from two sites in Si₃N₄. Where we compared them, HSE06's gaps of such cells lay from about 1.5 eV under measured ones (SiO₂ and AlN) to about 1 over (Nb₂O₅), so whether a level near an edge is in a real film's gap isn't settled.", "check_against_measurements": "We found no measured level of an identified defect in an amorphous nitride. In HSE06, eleven vertical levels in amorphous oxides were 0.9 eV from measured absorption, photoemission and detrapping energies (root mean square), which misses our bar of 0.6, though an absorption also has the attraction that these leave out. The error in a change was 1.2 eV, against 2.1 for predicting none. HSE06's thermodynamic levels in two silicate glasses failed against redox potentials in melts: under 80% of pairs were in order, and changes were worse than predicting none. A melt compensates each charge and these cells don't, and the errors follow the defect's charge, by about 1 eV for each unit.", "definitions": "A level is the Fermi level at which two relaxed charges are equal in energy, whatever barrier lies between them. A vertical level keeps the atoms of its first charge, and has no attraction between electron and hole. Each method's edges are its own highest filled and lowest empty levels of the same cell with nothing added. They can be tail states, and they and the film's own traps can lie on the miscoordinated atoms that a fast quench leaves. U is the level at which a charge gains an electron less that at which it loses one. It is given only at sites where every carrier is on or beside the defect, and the spin on the Ni changes in both steps with no bond between anions made or broken, so its mean needn't be the difference of the mean levels. A carrier counts as spread if under about half of it lies in a sphere of 15 atoms' volume. So small a cell can't hold a shallow, hydrogen-like state. A state with no unpaired electron is spin-restricted. Each method has its own state of each charge, which is the lowest that it found, except that one with a spread carrier has to be 0.7 eV lower to count, and one with a carrier trapped elsewhere 0.5 eV. Charges that weren't tried can be lower, as the film itself can trap further carriers. A bond is any contact within 0.45 Å of the covalent radii's sum that no third atom bridges at over 80°. Formation energies have the Fermi level at the method's own valence edge, and exchange atoms with fcc Ni and Si. They leave out what the glass itself gained, where undoing the defect shows a gain. If the Ni held all the change, its formal valence would be the charge plus 4. An atom's spin or share is that in its Voronoi cell.", "charges_tried": ["+1", "0", "−1", "−2", "−3"], "site": "2 of 6", "place_angstrom": [9.78, 5.19, 8.0], "bonds_of_the_Si_that_was_there_in_r2scan": "N at 1.67, N at 1.72, N at 1.72, N at 1.76 Å", "the_host_cells_atoms_by_number_of_bonds_in_r2scan": {"N": {"2": 1, "3": 60, "4": 3}, "Si": {"4": 46, "5": 2}}, "structure_before_relaxing_made_from_the_r2scan_host": {"lattice_angstrom": [[10.619, -0.158, -0.106], [-0.158, 10.69, -0.141], [-0.106, -0.141, 10.479]], "positions_angstrom": {"N1": [0.55, 4.46, 7.62], "N2": [4.6, 6.64, 1.6], "N3": [0.06, 0.04, 9.48], "N4": [8.17, 7.61, 5.54], "N5": [5.01, 1.41, 7.91], "N6": [9.99, 6.92, 7.73], "N7": [3.79, 0.19, 2.84], "N8": [1.54, 6.43, 2.78], "N9": [5.34, 2.45, 2.53], "N10": [9.63, 4.79, 9.61], "N11": [8.57, 9.39, 0.23], "N12": [2.85, 2.61, 3.83], "N13": [8.96, 4.4, 1.33], "N14": [6.06, 8.9, 1.23], "N15": [9.39, 5.34, 3.94], "N16": [0.97, 1.73, 7.36], "N17": [8.9, 1.53, 7.37], "N18": [7.3, 2.91, 9.3], "N19": [1.65, 4.62, 5.12], "N20": [2.07, 8.1, 8.61], "N21": [0.48, 9.07, 1.73], "N22": [0.34, 3.34, 2.8], "N23": [2.88, 5.61, 7.9], "N24": [4.03, 3.67, 6.18], "N25": [1.42, 6.94, 6.08], "N26": [4.28, 9.87, 5.14], "N27": [3.47, 9.45, 0.34], "N28": [5.15, 1.53, 4.97], "N29": [1.36, 10.52, 4.1], "N30": [-0.05, 8.21, 4.43], "N31": [8.09, 2.64, 3.16], "N32": [10.11, 2.69, 4.92], "N33": [9.4, 1.93, 0.3], "N34": [3.03, 3.09, 8.62], "N35": [6.72, 2.96, 6.47], "N36": [8.3, 8.12, 2.8], "N37": [1.63, 1.11, 1.49], "N38": [6.93, 7.29, 7.66], "N39": [3.98, 5.3, 3.74], "N40": [2.85, 8.22, 4.15], "N41": [4.43, 7.19, 9.51], "N42": [4.89, 9.41, 8.45], "N43": [5.58, 4.73, 8.1], "N44": [5.77, 7.71, 4.06], "N45": [2.2, 6.57, 0.4], "N46": [4.1, 1.62, 0.25], "N47": [9.72, 0.06, 5.54], "N48": [6.36, 5.55, 5.37], "N49": [7.35, 0.08, 9.34], "N50": [6.81, -0.2, 6.52], "N51": [6.74, 5.3, 2.7], "N52": [0.83, 9.57, 6.78], "N53": [9.88, 0.44, 2.74], "N54": [7.0, 0.95, 1.13], "N55": [2.98, 3.95, 1.55], "N56": [4.83, 7.48, 6.45], "N57": [7.17, 5.92, -0.07], "N58": [9.87, 6.99, 0.83], "N59": [8.34, 4.55, 7.32], "N60": [5.41, 4.22, 0.36], "N61": [8.78, 9.35, 7.65], "N62": [2.68, 0.18, 8.81], "N63": [6.59, 10.54, 3.47], "N64": [0.72, 2.88, 10.04], "Si65": [0.19, 9.79, 5.16], "Si66": [4.62, 8.1, 0.63], "Si67": [0.58, 10.62, 2.52], "Si68": [3.36, 0.32, 1.18], "Si69": [1.91, 2.86, 2.38], "Si70": [5.16, 2.37, 6.41], "Si71": [6.01, 0.01, 8.06], "Si72": [3.22, 4.07, 4.69], "Si73": [8.54, 7.73, 7.23], "Si74": [5.89, 0.03, 5.09], "Si75": [6.84, 1.52, 2.72], "Si76": [4.31, 8.19, 5.04], "Si77": [7.69, 1.59, 10.31], "Si78": [8.51, -0.06, 6.72], "Si79": [5.98, 5.63, 1.19], "Si80": [5.6, 5.83, 3.87], "Si81": [3.21, 9.35, 9.07], "Si82": [0.13, 4.29, 4.31], "Si83": [1.45, 7.29, 4.33], "Si84": [6.7, 8.83, 2.92], "Si85": [3.69, 1.57, 9.02], "Si86": [9.71, 1.98, 3.33], "Si87": [8.93, 9.93, 9.21], "Si88": [9.95, 3.58, 0.15], "Si89": [8.23, 4.39, 2.87], "Si90": [1.65, 5.39, 6.66], "Si91": [4.47, 3.08, 1.15], "Si92": [3.94, 4.32, 7.79], "Si93": [1.3, 3.11, 8.44], "Si94": [10.22, 1.64, 6.21], "Si95": [6.99, 10.07, 0.37], "Si96": [4.25, 1.71, 3.57], "Si97": [9.39, 8.5, 1.46], "Si98": [3.05, 5.73, 2.02], "Si99": [9.09, 7.19, 4.14], "Si100": [6.51, 7.19, 5.89], "Si101": [0.37, 1.46, 0.15], "Si102": [1.14, 0.17, 8.07], "Si103": [8.85, 5.76, 0.32], "Si104": [7.93, 2.86, 7.65], "Si105": [2.77, 6.66, 9.3], "Si106": [0.94, 7.31, 1.36], "Si107": [5.31, 7.75, 8.09], "Si108": [6.71, 4.64, 6.7], "Si109": [2.96, 9.94, 4.0], "Si110": [6.38, 4.36, 9.57], "Si111": [0.9, 7.96, 7.35], "Ni112": [9.78, 5.19, 8.0]}}, "gap_in_hse06_ev": 4.48, "gap_in_r2scan_ev": 3.59, "levels": [{"charges": "+1/0", "above_valence_edge_in_hse06_ev": 0.17, "below_conduction_edge_in_hse06_ev": 4.31, "above_valence_edge_in_r2scan_ev": -0.13, "notes_on_hse06": ["Here a carrier lies mainly on the film's atoms beyond the defect's first neighbours at charge +1 and 0, in a trap that the film has anyway or that the defect made."]}, {"charges": "0/−1", "above_valence_edge_in_hse06_ev": 1.03, "below_conduction_edge_in_hse06_ev": 3.45, "above_valence_edge_in_r2scan_ev": 0.55, "notes_on_hse06": ["Here a carrier lies mainly on the film's atoms beyond the defect's first neighbours at charge 0, in a trap that the film has anyway or that the defect made."]}, {"charges": "−1/−2", "above_valence_edge_in_hse06_ev": 1.7, "below_conduction_edge_in_hse06_ev": 2.78, "above_valence_edge_in_r2scan_ev": 1.46}, {"charges": "−2/−3", "above_valence_edge_in_hse06_ev": 3.88, "below_conduction_edge_in_hse06_ev": 0.6, "above_valence_edge_in_r2scan_ev": 3.1}], "vertical_levels": [{"from_charge": "−1", "to_charge": "−2", "above_valence_edge_in_hse06_ev": 2.41, "below_conduction_edge_in_hse06_ev": 2.07}, {"from_charge": "−2", "to_charge": "−1", "above_valence_edge_in_hse06_ev": 1.04, "below_conduction_edge_in_hse06_ev": 3.44}, {"from_charge": "−2", "to_charge": "−3", "above_valence_edge_in_hse06_ev": 4.94, "below_conduction_edge_in_hse06_ev": -0.46, "notes_on_hse06": ["Here it lies within the conduction band."]}, {"from_charge": "−3", "to_charge": "−2", "above_valence_edge_in_hse06_ev": 2.6, "below_conduction_edge_in_hse06_ev": 1.88}], "u_by_charge_in_hse06_ev": {"−2": 2.18}, "states_in_hse06": [{"charge": "+1", "unpaired_electrons": 1, "carriers": "some trapped elsewhere in the film", "lowest_of_the_charges_tried_at_fermi_levels": "below 0.17 eV", "formation_energy_in_r2scan_ev": 5.58, "correction_included_in_hse06_ev": 0.3, "bonds_of_the_added_Ni": "N at 1.82, N at 1.84, N at 1.90, N at 2.04 Å", "atoms_with_most_spin": [{"atom": "Ni112", "spin": 1.91}, {"atom": "N53", "spin": -0.72, "from_the_added_atom_angstrom": 7.0, "bonds": "Si at 1.72, Si at 1.72 Å"}, {"atom": "N10", "spin": -0.55, "from_the_added_atom_angstrom": 1.8, "bonds": "Si at 1.74, Ni at 1.84, Si at 1.90 Å"}, {"atom": "N59", "spin": 0.27, "from_the_added_atom_angstrom": 1.8, "bonds": "Si at 1.74, Si at 1.75, Ni at 1.82 Å"}], "other_minima": [{"uncorrected_energy_over_this_in_hse06_ev": 0.0, "unpaired_electrons": 3}, {"uncorrected_energy_over_this_in_hse06_ev": 0.02, "unpaired_electrons": 5}, {"uncorrected_energy_over_this_in_hse06_ev": 0.11, "unpaired_electrons": 3}, {"uncorrected_energy_over_this_in_hse06_ev": 0.11, "unpaired_electrons": 1}], "unpaired_electrons_tried_in_either_method": [1, 3, 5], "starts": {"HSE06": 9, "r²SCAN": 31}, "largest_force_ev_per_angstrom": 0.015, "relaxed_positions_of_atoms_that_moved_over_0.15_angstrom": {"N1": [0.46, 4.15, 7.47], "N6": [10.01, 7.15, 7.81], "N10": [9.77, 4.67, 9.91], "N13": [8.74, 4.21, 1.46], "N16": [1.1, 1.78, 7.43], "N17": [9.04, 1.71, 7.21], "N22": [0.48, 3.65, 2.43], "N23": [2.69, 5.55, 7.93], "N31": [8.0, 2.44, 3.47], "N32": [10.28, 2.68, 4.84], "N33": [9.53, 1.82, 0.51], "N47": [9.5, 0.06, 5.14], "N50": [6.85, -0.03, 6.51], "N58": [9.85, 6.85, 0.94], "N61": [8.79, 9.5, 7.49], "N64": [0.82, 2.83, 10.16], "Si69": [2.0, 2.91, 2.26], "Si77": [7.82, 1.62, 10.38], "Si78": [8.58, 0.12, 6.58], "Si82": [0.14, 4.29, 4.07], "Si86": [9.38, 1.47, 3.99], "Si88": [10.19, 3.48, 0.75], "Si89": [8.12, 4.24, 3.04], "Si90": [1.51, 5.33, 6.62], "Si93": [1.41, 3.08, 8.6], "Si94": [10.48, 2.47, 6.52], "Si103": [8.78, 5.61, 0.5], "Ni112": [9.75, 5.31, 8.18]}}, {"charge": "0", "unpaired_electrons": 4, "carriers": "some trapped elsewhere in the film", "lowest_of_the_charges_tried_at_fermi_levels": "above 0.17 eV and below 1.03 eV", "formation_energy_in_r2scan_ev": 5.45, "bonds_of_the_added_Ni": "N at 1.81, N at 1.88, N at 1.94, N at 2.08 Å", "atoms_with_most_spin": [{"atom": "Ni112", "spin": 1.89}, {"atom": "N53", "spin": 0.72, "from_the_added_atom_angstrom": 7.0, "bonds": "Si at 1.72, Si at 1.72 Å"}, {"atom": "N10", "spin": 0.54, "from_the_added_atom_angstrom": 1.8, "bonds": "Si at 1.72, Si at 1.80, Ni at 1.81 Å"}, {"atom": "N59", "spin": 0.15, "from_the_added_atom_angstrom": 1.9, "bonds": "Si at 1.71, Si at 1.72, Ni at 1.88 Å"}], "other_minima": [{"uncorrected_energy_over_this_in_hse06_ev": 0.0, "unpaired_electrons": 2}], "unpaired_electrons_tried_in_either_method": [0, 2, 4], "starts": {"HSE06": 4, "r²SCAN": 30}, "largest_force_ev_per_angstrom": 0.04, "relaxed_positions_of_atoms_that_moved_over_0.15_angstrom": {"N1": [0.47, 4.14, 7.47], "N6": [10.02, 7.19, 7.83], "N10": [9.77, 4.59, 9.91], "N13": [8.72, 4.18, 1.46], "N17": [9.03, 1.72, 7.21], "N22": [0.48, 3.65, 2.41], "N23": [2.68, 5.55, 7.93], "N31": [7.99, 2.44, 3.48], "N32": [10.28, 2.69, 4.84], "N33": [9.54, 1.82, 0.49], "N47": [9.49, 0.06, 5.14], "N50": [6.85, -0.02, 6.51], "N58": [9.85, 6.84, 0.96], "N59": [8.21, 4.59, 7.49], "N61": [8.79, 9.51, 7.49], "N64": [0.86, 2.8, 10.17], "Si69": [1.99, 2.92, 2.24], "Si77": [7.81, 1.61, 10.38], "Si78": [8.57, 0.14, 6.58], "Si82": [0.14, 4.29, 4.06], "Si86": [9.38, 1.47, 4.0], "Si88": [10.18, 3.49, 0.71], "Si89": [8.12, 4.25, 3.04], "Si90": [1.49, 5.33, 6.63], "Si93": [1.41, 3.07, 8.59], "Si94": [10.47, 2.48, 6.52], "Si103": [8.82, 5.58, 0.48], "Ni112": [9.77, 5.32, 8.26]}}, {"charge": "−1", "unpaired_electrons": 3, "carriers": "on or beside the defect", "lowest_of_the_charges_tried_at_fermi_levels": "above 1.03 eV and below 1.70 eV", "formation_energy_in_r2scan_ev": 6.0, "correction_included_in_hse06_ev": 0.12, "bonds_of_the_added_Ni": "N at 1.81, N at 1.88, N at 1.93, N at 2.08 Å", "atoms_with_most_spin": [{"atom": "Ni112", "spin": 1.88}, {"atom": "N10", "spin": 0.55, "from_the_added_atom_angstrom": 1.8, "bonds": "Si at 1.72, Si at 1.80, Ni at 1.81 Å"}, {"atom": "N59", "spin": 0.14, "from_the_added_atom_angstrom": 1.9, "bonds": "Si at 1.71, Si at 1.71, Ni at 1.88 Å"}, {"atom": "N6", "spin": 0.12, "from_the_added_atom_angstrom": 1.9, "bonds": "Si at 1.71, Si at 1.74, Ni at 1.93 Å"}], "other_minima": [{"uncorrected_energy_over_this_in_hse06_ev": 0.17, "unpaired_electrons": 1}], "unpaired_electrons_tried_in_either_method": [1, 3], "starts": {"HSE06": 2, "r²SCAN": 25}, "largest_force_ev_per_angstrom": 0.018, "relaxed_positions_of_atoms_that_moved_over_0.15_angstrom": {"N1": [0.46, 4.13, 7.46], "N6": [10.03, 7.19, 7.82], "N10": [9.78, 4.62, 9.91], "N13": [8.72, 4.21, 1.46], "N17": [9.02, 1.74, 7.24], "N22": [0.48, 3.65, 2.4], "N23": [2.67, 5.55, 7.93], "N31": [8.01, 2.43, 3.48], "N32": [10.29, 2.65, 4.82], "N47": [9.5, 0.06, 5.21], "N50": [6.85, -0.02, 6.52], "N55": [3.12, 3.98, 1.49], "N58": [9.85, 6.87, 0.96], "N59": [8.19, 4.59, 7.49], "N61": [8.78, 9.51, 7.52], "N64": [0.91, 2.8, 10.2], "Si69": [1.98, 2.91, 2.21], "Si78": [8.58, 0.15, 6.62], "Si82": [0.13, 4.26, 4.05], "Si86": [9.42, 1.39, 3.94], "Si88": [10.17, 3.5, 0.69], "Si89": [8.13, 4.23, 3.04], "Si90": [1.48, 5.32, 6.63], "Si93": [1.4, 3.06, 8.6], "Si94": [10.46, 2.46, 6.51], "Si103": [8.82, 5.6, 0.48], "Ni112": [9.76, 5.32, 8.24]}}, {"charge": "−2", "unpaired_electrons": 2, "carriers": "on or beside the defect", "lowest_of_the_charges_tried_at_fermi_levels": "above 1.70 eV and below 3.88 eV", "formation_energy_in_r2scan_ev": 7.46, "correction_included_in_hse06_ev": 0.65, "bonds_of_the_added_Ni": "N at 1.87, N at 1.95, N at 1.97, N at 2.09 Å", "atoms_with_most_spin": [{"atom": "Ni112", "spin": 1.68}], "unpaired_electrons_tried_in_either_method": [0, 2], "starts": {"HSE06": 1, "r²SCAN": 24}, "largest_force_ev_per_angstrom": 0.029, "relaxed_positions_of_atoms_that_moved_over_0.15_angstrom": {"N1": [0.49, 4.1, 7.45], "N6": [10.01, 7.23, 7.8], "N10": [9.87, 4.56, 9.97], "N13": [8.7, 4.16, 1.48], "N17": [9.02, 1.76, 7.23], "N22": [0.47, 3.64, 2.4], "N23": [2.67, 5.55, 7.93], "N31": [8.0, 2.42, 3.51], "N32": [10.3, 2.64, 4.82], "N47": [9.5, 0.07, 5.22], "N50": [6.84, 0.0, 6.52], "N55": [3.12, 3.98, 1.48], "N58": [9.84, 6.86, 0.99], "N59": [8.17, 4.64, 7.55], "N61": [8.77, 9.53, 7.51], "N64": [0.96, 2.73, 10.19], "Si69": [1.98, 2.91, 2.2], "Si78": [8.57, 0.17, 6.62], "Si82": [0.14, 4.25, 4.05], "Si86": [9.42, 1.38, 3.95], "Si88": [10.15, 3.48, 0.68], "Si89": [8.13, 4.23, 3.05], "Si90": [1.47, 5.32, 6.63], "Si93": [1.4, 3.04, 8.6], "Si94": [10.48, 2.45, 6.51], "Si103": [8.89, 5.54, 0.46], "Ni112": [9.85, 5.33, 8.27]}}, {"charge": "−3", "unpaired_electrons": 1, "carriers": "on or beside the defect", "lowest_of_the_charges_tried_at_fermi_levels": "above 3.88 eV", "formation_energy_in_r2scan_ev": 10.56, "correction_included_in_hse06_ev": 1.56, "bonds_of_the_added_Ni": "N at 1.90, N at 1.99, N at 2.01, N at 2.26, Si at 2.40 Å", "atoms_with_most_spin": [{"atom": "Ni112", "spin": 0.99}], "other_minima": [{"uncorrected_energy_over_this_in_hse06_ev": 0.2, "unpaired_electrons": 3, "carriers": "some trapped elsewhere in the film"}], "unpaired_electrons_tried_in_either_method": [1, 3], "starts": {"HSE06": 2, "r²SCAN": 25}, "largest_force_ev_per_angstrom": 0.033, "relaxed_positions_of_atoms_that_moved_over_0.15_angstrom": {"N1": [0.46, 3.99, 7.44], "N6": [9.99, 7.27, 7.81], "N10": [9.89, 4.57, 9.91], "N13": [8.71, 4.19, 1.44], "N17": [8.99, 1.78, 7.21], "N19": [1.52, 4.7, 5.05], "N22": [0.48, 3.65, 2.39], "N23": [2.63, 5.54, 7.96], "N31": [8.01, 2.42, 3.48], "N32": [10.3, 2.63, 4.81], "N38": [6.93, 7.47, 7.63], "N43": [5.41, 4.79, 8.15], "N47": [9.5, 0.07, 5.21], "N50": [6.83, 0.0, 6.51], "N55": [3.15, 4.0, 1.46], "N58": [9.86, 6.86, 0.98], "N59": [7.93, 4.69, 7.84], "N60": [5.57, 4.19, 0.3], "N61": [8.76, 9.55, 7.49], "N64": [0.96, 2.71, 10.2], "Si69": [1.99, 2.94, 2.18], "Si78": [8.56, 0.19, 6.61], "Si82": [0.14, 4.25, 4.05], "Si86": [9.42, 1.39, 3.93], "Si88": [10.16, 3.51, 0.62], "Si89": [8.14, 4.24, 3.01], "Si90": [1.33, 5.37, 6.73], "Si93": [1.37, 3.0, 8.59], "Si94": [10.47, 2.4, 6.5], "Si103": [8.92, 5.56, 0.39], "Si108": [6.55, 4.68, 6.82], "Si110": [6.58, 4.44, 9.42], "Ni112": [10.06, 5.39, 8.1]}}]}